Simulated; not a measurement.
{"material": "amorphous La₀.₈Sr₀.₂O₁.₄ on GaN", "family": "amorphous insulators on GaN and silicon carbide", "design": {"channel": "GaN", "host": "La", "guest": "Sr", "share": 0.2, "nitrogen": 0}, "what": "one periodic stack of partly crystallised La₀.₈Sr₀.₂O₁.₄ and GaN(0001), with two interfaces", "formula": "Ga120La32Sr8H18N120O65", "method": "Quenched from the melt with the learned potential PET-MAD, and partly relaxed in r²SCAN with the channel's inner planes held. The barriers use this stack's line-up, HSE06 edges for the channel, and dielectric-dependent PBE0 edges for the vibrating glass. The channel is two mirrored halves, whose backs are capped with hydrogen and face each other across a gap.", "check_against_measurements": {"summary": "Barriers for holes were compared with 18 photoemission values from three groups, mostly of simple oxides on GaN. A change of insulator within one group's values was 0.63 eV off, against 1.03 eV for predicting no change, but among the metal oxides alone it was hardly better than predicting no change. Barriers for electrons failed the same check (1.6 eV off, no better than no change), and oxynitrides, the interface's own dipole and the other properties are unchecked.", "properties": {"barrier for holes": {"bar": "missed, with an error in a change of 0.63 eV, where 0.5 was allowed and predicting no change gives 1.03", "least_change_taken_as_resolved": "0.65 eV"}}, "failed": {"barrier for electrons": "an error in a change of 1.63 eV, against a bar of 0.50 and 1.60 for predicting no change"}}, "known_limit": "Against 12 measured cases on GaN and SiC, ten of this method's conduction edges were within about 0.8 eV, as often high as low. MgO's was about 3 eV too low, and that of an oxide of Al and Ti 1.5 eV too high. So a change in the barrier for electrons between insulators was no better than predicting none.", "caveats": ["By our own rule, a cell is partly crystallised if its cations' strongest Bragg peak is over half a perfect crystal's. Glassy ones have 0.15 to 0.4 of it, and some lie between.", "The hybrid's gaps of these glasses can miss those of real films by about 2 eV either way. Silica's is 9.9 eV against a measured 8.9 (Afanas'ev and Stesmans, 2000), and MgO's barriers on GaN are 2.3 eV for holes and 0.1 for electrons, against a measured 1.2 and 2.8 (Supardan and colleagues, 2019)."], "against_photoemission": "This very pair wasn't compared. In the check's La₂O₃ on GaN, the barrier for holes is 0.97 eV below one group's measured value. This design may miss by another amount.", "quench_ps": 14.1, "partly_crystallised": true, "strongest_bragg_peak_of_the_cations": 0.529, "barriers_ev": {"electrons": 1.307, "holes": 0.47}, "r2scan_gap_at_one_k_point_ev": 2.182, "largest_force_left_ev_angstrom": 0.331, "structure_from_learned_potential": {"lattice_angstrom": [[9.567, 5.524, 0.0], [-9.567, 5.524, 0.0], [0.0, 0.0, 49.781]], "sites_fractional": [["Ga", 0.9971, 0.4971, 0.5639], ["Ga", 0.1667, 0.826, 0.5661], ["Ga", 0.9988, 0.9974, 0.5662], ["Ga", 0.171, 0.335, 0.5654], ["Ga", 0.3431, 0.667, 0.5646], ["Ga", 0.3285, 0.1644, 0.5641], ["Ga", 0.5126, 0.5057, 0.5644], ["Ga", 0.6706, 0.8367, 0.5632], ["Ga", 0.4964, 0.0014, 0.5656], ["Ga", 0.6628, 0.3303, 0.5551], ["Ga", 0.8338, 0.6668, 0.5541], ["Ga", 0.8381, 0.1661, 0.5658], ["N", 0.1691, 0.6622, 0.5518], ["N", 0.3291, 0.997, 0.5516], ["N", 0.1632, 0.1646, 0.5514], ["N", 0.3413, 0.499, 0.5516], ["N", 0.5034, 0.8386, 0.5512], ["N", 0.4966, 0.3313, 0.5501], ["N", 0.6691, 0.6704, 0.5486], ["N", 0.8369, 0.002, 0.551], ["N", 0.6685, 0.1652, 0.5515], ["N", 0.8314, 0.4977, 0.5489], ["N", 0.004, 0.8325, 0.5512], ["N", 0.0022, 0.3334, 0.5516], ["Ga", 0.1678, 0.6667, 0.5122], ["Ga", 0.333, 0.9996, 0.5122], ["Ga", 0.1657, 0.1667, 0.5122], ["Ga", 0.3334, 0.4996, 0.5121], ["Ga", 0.4999, 0.8339, 0.5119], ["Ga", 0.4967, 0.333, 0.5105], ["Ga", 0.6641, 0.6672, 0.5097], ["Ga", 0.8345, 0.0005, 0.512], ["Ga", 0.667, 0.163, 0.5111], ["Ga", 0.8351, 0.4994, 0.509], ["Ga", 0.0043, 0.8373, 0.511], ["Ga", 0.0007, 0.3326, 0.5122], ["N", 0.0, 0.5, 0.4986], ["N", 0.1667, 0.8333, 0.4986], ["N", 0.0, 0.0, 0.4986], ["N", 0.1667, 0.3333, 0.4986], ["N", 0.3333, 0.6667, 0.4986], ["N", 0.3333, 0.1667, 0.4986], ["N", 0.5, 0.5, 0.4986], ["N", 0.6667, 0.8333, 0.4986], ["N", 0.5, 0.0, 0.4986], ["N", 0.6667, 0.3333, 0.4986], ["N", 0.8333, 0.6667, 0.4986], ["N", 0.8333, 0.1667, 0.4986], ["Ga", 0.0, 0.5, 0.4593], ["Ga", 0.1667, 0.8333, 0.4593], ["Ga", 0.0, 0.0, 0.4593], ["Ga", 0.1667, 0.3333, 0.4593], ["Ga", 0.3333, 0.6667, 0.4593], ["Ga", 0.3333, 0.1667, 0.4593], ["Ga", 0.5, 0.5, 0.4593], ["Ga", 0.6667, 0.8333, 0.4593], ["Ga", 0.5, 0.0, 0.4593], ["Ga", 0.6667, 0.3333, 0.4593], ["Ga", 0.8333, 0.6667, 0.4593], ["Ga", 0.8333, 0.1667, 0.4593], ["N", 0.1667, 0.6667, 0.4464], ["N", 0.3333, 1.0, 0.4464], ["N", 0.1667, 0.1667, 0.4464], ["N", 0.3333, 0.5, 0.4464], ["N", 0.5, 0.8333, 0.4464], ["N", 0.5, 0.3333, 0.4464], ["N", 0.6667, 0.6667, 0.4464], ["N", 0.8333, 1.0, 0.4464], ["N", 0.6667, 0.1667, 0.4464], ["N", 0.8333, 0.5, 0.4464], ["N", 0.0, 0.8333, 0.4464], ["N", 1.0, 0.3333, 0.4464], ["Ga", 0.1667, 0.6667, 0.4071], ["Ga", 0.3333, 1.0, 0.4071], ["Ga", 0.1667, 0.1667, 0.4071], ["Ga", 0.3333, 0.5, 0.4071], ["Ga", 0.5, 0.8333, 0.4071], ["Ga", 0.5, 0.3333, 0.4071], ["Ga", 0.6667, 0.6667, 0.4071], ["Ga", 0.8333, 1.0, 0.4071], ["Ga", 0.6667, 0.1667, 0.4071], ["Ga", 0.8333, 0.5, 0.4071], ["Ga", 0.0, 0.8333, 0.4071], ["Ga", 1.0, 0.3333, 0.4071], ["N", 0.0, 0.5, 0.3942], ["N", 0.1667, 0.8333, 0.3942], ["N", 0.0, 0.0, 0.3942], ["N", 0.1667, 0.3333, 0.3942], ["N", 0.3333, 0.6667, 0.3942], ["N", 0.3333, 0.1667, 0.3942], ["N", 0.5, 0.5, 0.3942], ["N", 0.6667, 0.8333, 0.3942], ["N", 0.5, 0.0, 0.3942], ["N", 0.6667, 0.3333, 0.3942], ["N", 0.8333, 0.6667, 0.3942], ["N", 0.8333, 0.1667, 0.3942], ["Ga", 0.0, 0.5, 0.3549], ["Ga", 0.1667, 0.8333, 0.3549], ["Ga", 0.0, 0.0, 0.3549], ["Ga", 0.1667, 0.3333, 0.3549], ["Ga", 0.3333, 0.6667, 0.3549], ["Ga", 0.3333, 0.1667, 0.3549], ["Ga", 0.5, 0.5, 0.3549], ["Ga", 0.6667, 0.8333, 0.3549], ["Ga", 0.5, 0.0, 0.3549], ["Ga", 0.6667, 0.3333, 0.3549], ["Ga", 0.8333, 0.6667, 0.3549], ["Ga", 0.8333, 0.1667, 0.3549], ["N", 0.1667, 0.6667, 0.3421], ["N", 0.3333, 1.0, 0.3421], ["N", 0.1667, 0.1667, 0.3421], ["N", 0.3333, 0.5, 0.3421], ["N", 0.5, 0.8333, 0.3421], ["N", 0.5, 0.3333, 0.3421], ["N", 0.6667, 0.6667, 0.3421], ["N", 0.8333, 1.0, 0.3421], ["N", 0.6667, 0.1667, 0.3421], ["N", 0.8333, 0.5, 0.3421], ["N", 0.0, 0.8333, 0.3421], ["N", 1.0, 0.3333, 0.3421], ["H", 0.3333, 1.0, 0.3216], ["H", 0.1667, 0.1667, 0.3216], ["H", 0.3333, 0.5, 0.3216], ["H", 0.5, 0.8333, 0.3216], ["H", 0.6667, 0.6667, 0.3216], ["H", 0.6667, 0.1667, 0.3216], ["H", 0.8333, 0.5, 0.3216], ["H", 0.0, 0.8333, 0.3216], ["H", 1.0, 0.3333, 0.3216], ["Ga", 0.0042, 0.5044, 0.9985], ["Ga", 0.1642, 0.8401, 0.9976], ["Ga", 0.9994, 0.9983, 0.0095], ["Ga", 0.1745, 0.3317, 0.9999], ["Ga", 0.3348, 0.6647, 0.997], ["Ga", 0.3355, 0.1633, 0.0095], ["Ga", 0.5054, 0.5048, 0.9999], ["Ga", 0.6729, 0.8347, 0.9982], ["Ga", 0.5028, 0.9994, 0.9995], ["Ga", 0.6676, 0.3279, 0.9974], ["Ga", 0.8318, 0.6613, 0.0013], ["Ga", 0.8503, 0.1745, 0.9982], ["N", 0.1707, 0.6744, 0.0108], ["N", 0.3347, 0.9963, 0.0139], ["N", 0.1682, 0.1642, 0.0151], ["N", 0.3371, 0.5015, 0.0126], ["N", 0.503, 0.8315, 0.0113], ["N", 0.5028, 0.3328, 0.0125], ["N", 0.67, 0.6691, 0.0135], ["N", 0.8346, 0.0026, 0.0136], ["N", 0.6741, 0.1658, 0.0113], ["N", 0.8323, 0.4935, 0.0126], ["N", 0.9994, 0.8312, 0.0141], ["N", 0.0116, 0.3409, 0.0127], ["Ga", 0.1676, 0.6671, 0.0508], ["Ga", 0.3334, 0.9961, 0.0533], ["Ga", 0.1668, 0.1687, 0.0548], ["Ga", 0.3341, 0.5014, 0.0517], ["Ga", 0.4999, 0.832, 0.0511], ["Ga", 0.5041, 0.3368, 0.0528], ["Ga", 0.6673, 0.6678, 0.0522], ["Ga", 0.8299, 0.0002, 0.0531], ["Ga", 0.6679, 0.167, 0.0511], ["Ga", 0.8336, 0.4982, 0.0517], ["Ga", 0.0002, 0.8303, 0.0535], ["Ga", 0.0011, 0.3348, 0.0517], ["N", 0.0, 0.5, 0.065], ["N", 0.1667, 0.8333, 0.065], ["N", 0.0, 0.0, 0.065], ["N", 0.1667, 0.3333, 0.065], ["N", 0.3333, 0.6667, 0.065], ["N", 0.3333, 0.1667, 0.065], ["N", 0.5, 0.5, 0.065], ["N", 0.6667, 0.8333, 0.065], ["N", 0.5, 0.0, 0.065], ["N", 0.6667, 0.3333, 0.065], ["N", 0.8333, 0.6667, 0.065], ["N", 0.8333, 0.1667, 0.065], ["Ga", 0.0, 0.5, 0.1043], ["Ga", 0.1667, 0.8333, 0.1043], ["Ga", 0.0, 0.0, 0.1043], ["Ga", 0.1667, 0.3333, 0.1043], ["Ga", 0.3333, 0.6667, 0.1043], ["Ga", 0.3333, 0.1667, 0.1043], ["Ga", 0.5, 0.5, 0.1043], ["Ga", 0.6667, 0.8333, 0.1043], ["Ga", 0.5, 0.0, 0.1043], ["Ga", 0.6667, 0.3333, 0.1043], ["Ga", 0.8333, 0.6667, 0.1043], ["Ga", 0.8333, 0.1667, 0.1043], ["N", 0.1667, 0.6667, 0.1172], ["N", 0.3333, 1.0, 0.1172], ["N", 0.1667, 0.1667, 0.1172], ["N", 0.3333, 0.5, 0.1172], ["N", 0.5, 0.8333, 0.1172], ["N", 0.5, 0.3333, 0.1172], ["N", 0.6667, 0.6667, 0.1172], ["N", 0.8333, 1.0, 0.1172], ["N", 0.6667, 0.1667, 0.1172], ["N", 0.8333, 0.5, 0.1172], ["N", 0.0, 0.8333, 0.1172], ["N", 1.0, 0.3333, 0.1172], ["Ga", 0.1667, 0.6667, 0.1565], ["Ga", 0.3333, 1.0, 0.1565], ["Ga", 0.1667, 0.1667, 0.1565], ["Ga", 0.3333, 0.5, 0.1565], ["Ga", 0.5, 0.8333, 0.1565], ["Ga", 0.5, 0.3333, 0.1565], ["Ga", 0.6667, 0.6667, 0.1565], ["Ga", 0.8333, 1.0, 0.1565], ["Ga", 0.6667, 0.1667, 0.1565], ["Ga", 0.8333, 0.5, 0.1565], ["Ga", 0.0, 0.8333, 0.1565], ["Ga", 1.0, 0.3333, 0.1565], ["N", 0.0, 0.5, 0.1694], ["N", 0.1667, 0.8333, 0.1694], ["N", 0.0, 0.0, 0.1694], ["N", 0.1667, 0.3333, 0.1694], ["N", 0.3333, 0.6667, 0.1694], ["N", 0.3333, 0.1667, 0.1694], ["N", 0.5, 0.5, 0.1694], ["N", 0.6667, 0.8333, 0.1694], ["N", 0.5, 0.0, 0.1694], ["N", 0.6667, 0.3333, 0.1694], ["N", 0.8333, 0.6667, 0.1694], ["N", 0.8333, 0.1667, 0.1694], ["Ga", 0.0, 0.5, 0.2087], ["Ga", 0.1667, 0.8333, 0.2087], ["Ga", 0.0, 0.0, 0.2087], ["Ga", 0.1667, 0.3333, 0.2087], ["Ga", 0.3333, 0.6667, 0.2087], ["Ga", 0.3333, 0.1667, 0.2087], ["Ga", 0.5, 0.5, 0.2087], ["Ga", 0.6667, 0.8333, 0.2087], ["Ga", 0.5, 0.0, 0.2087], ["Ga", 0.6667, 0.3333, 0.2087], ["Ga", 0.8333, 0.6667, 0.2087], ["Ga", 0.8333, 0.1667, 0.2087], ["N", 0.1667, 0.6667, 0.2215], ["N", 0.3333, 1.0, 0.2215], ["N", 0.1667, 0.1667, 0.2215], ["N", 0.3333, 0.5, 0.2215], ["N", 0.5, 0.8333, 0.2215], ["N", 0.5, 0.3333, 0.2215], ["N", 0.6667, 0.6667, 0.2215], ["N", 0.8333, 1.0, 0.2215], ["N", 0.6667, 0.1667, 0.2215], ["N", 0.8333, 0.5, 0.2215], ["N", 0.0, 0.8333, 0.2215], ["N", 1.0, 0.3333, 0.2215], ["H", 0.3333, 1.0, 0.242], ["H", 0.1667, 0.1667, 0.242], ["H", 0.3333, 0.5, 0.242], ["H", 0.5, 0.8333, 0.242], ["H", 0.6667, 0.6667, 0.242], ["H", 0.6667, 0.1667, 0.242], ["H", 0.8333, 0.5, 0.242], ["H", 0.0, 0.8333, 0.242], ["H", 1.0, 0.3333, 0.242], ["O", 0.4067, 0.2176, 0.6552], ["O", 0.2874, 0.2046, 0.7586], ["La", 0.0387, 0.1077, 0.7533], ["La", 0.4686, 0.1509, 0.7539], ["O", 0.9562, 0.1227, 0.7977], ["La", 0.1265, 0.388, 0.8063], ["O", 0.7537, 0.669, 0.9119], ["O", 0.1423, 0.8696, 0.8307], ["O", 0.1142, 0.9531, 0.7192], ["O", 0.5001, 0.1894, 0.709], ["O", 0.376, 0.4502, 0.8072], ["Sr", 0.4221, 0.6728, 0.6872], ["O", 0.8712, 0.3262, 0.9128], ["O", 0.5825, 0.5182, 0.5987], ["La", 0.5718, 0.8969, 0.6279], ["O", 0.2023, 0.2995, 0.9651], ["O", 0.3657, 0.6698, 0.6011], ["O", 0.089, 0.2763, 0.851], ["O", 0.7227, 0.4988, 0.6491], ["O", 0.6812, 0.8184, 0.5993], ["La", 0.6563, 0.445, 0.6922], ["La", 0.7289, 0.6176, 0.8665], ["O", 0.1223, 0.3612, 0.7582], ["La", 0.7716, 0.6558, 0.7563], ["La", 0.1835, 0.742, 0.8672], ["O", 0.8137, 0.6601, 0.711], ["O", 0.1942, 0.6249, 0.8202], ["O", 0.4139, 0.8777, 0.8506], ["La", 0.6111, 0.8891, 0.7523], ["O", 0.92, 0.5704, 0.8635], ["La", 0.5361, 0.6657, 0.9338], ["O", 0.7112, 0.1403, 0.8571], ["O", 0.1599, 0.8049, 0.603], ["O", 0.1612, 0.5254, 0.8892], ["O", 0.1987, 0.6028, 0.709], ["La", 0.0189, 0.1606, 0.6296], ["La", 0.6596, 0.117, 0.6973], ["O", 0.3308, 0.1794, 0.6009], ["O", 0.7196, 0.5967, 0.8124], ["Sr", 0.9637, 0.6187, 0.8125], ["La", 0.3959, 0.3776, 0.627], ["O", 0.8367, 0.1663, 0.6027], ["La", 0.3332, 0.8683, 0.8061], ["La", 0.2937, 0.0015, 0.6297], ["O", 0.0085, 0.5094, 0.9612], ["O", 0.7278, 0.8042, 0.656], ["La", 0.0556, 0.3785, 0.6916], ["Sr", 0.8949, 0.3856, 0.7535], ["La", 0.3133, 0.8439, 0.937], ["Sr", 0.012, 0.0188, 0.8348], ["Sr", 0.9224, 0.8666, 0.9432], ["Sr", 0.3904, 0.2864, 0.9452], ["La", 0.2591, 0.1825, 0.6903], ["La", 0.7835, 0.3232, 0.6278], ["La", 0.3782, 0.4415, 0.7508], ["O", 0.9002, 0.187, 0.963], ["La", 0.8177, 0.4973, 0.9362], ["O", 0.785, 0.8478, 0.8498], ["La", 0.5317, 0.3619, 0.8103], ["O", 0.9897, 0.9754, 0.6026], ["O", 0.9986, 0.1477, 0.7071], ["O", 0.8975, 0.3702, 0.8055], ["O", 0.9548, 0.4957, 0.5994], ["O", 0.5261, 0.5056, 0.9638], ["O", 0.4913, 0.0189, 0.6023], ["O", 0.4444, 0.4566, 0.7065], ["O", 0.5563, 0.6627, 0.7661], ["O", 0.5006, 0.1337, 0.8088], ["O", 0.9894, 0.3883, 0.6488], ["La", 0.7353, 0.1334, 0.8078], ["O", 0.587, 0.8849, 0.7075], ["O", 0.5274, 0.3677, 0.8572], ["O", 0.5699, 0.8896, 0.8012], ["O", 0.6915, 0.1374, 0.7578], ["O", 0.6521, 0.3159, 0.9602], ["O", 0.5458, 0.8766, 0.9134], ["O", 0.7055, 0.8452, 0.9619], ["O", 0.8575, 0.6658, 0.9655], ["O", 0.1593, 0.891, 0.9624], ["Sr", 0.6961, 0.1048, 0.9386], ["O", 0.3326, 0.6527, 0.9594], ["La", 0.1019, 0.3961, 0.9377], ["La", 0.9282, 0.3593, 0.8691], ["O", 0.2808, 0.9305, 0.897], ["O", 0.2173, 0.3363, 0.6622], ["O", 0.9836, 0.6463, 0.7625], ["O", 0.8297, 0.3521, 0.7055], ["La", 0.7895, 0.719, 0.6224], ["La", 0.5618, 0.6875, 0.8142], ["La", 0.1709, 0.6074, 0.6243], ["O", 0.3458, 0.4223, 0.9143], ["O", 0.5127, 0.6455, 0.8627], ["O", 0.3537, 0.8955, 0.7574], ["O", 0.3531, 0.7892, 0.6514], ["La", 0.8997, 0.8953, 0.6945], ["O", 0.8272, 0.8907, 0.7458], ["Sr", 0.4689, 0.1146, 0.8631], ["O", 0.0918, 0.0153, 0.6606], ["La", 0.6126, 0.8946, 0.8698], ["La", 0.1551, 0.7709, 0.7299], ["La", 0.3122, 0.4399, 0.8712], ["O", 0.4805, 0.0031, 0.9632], ["O", 0.1813, 0.3401, 0.6026], ["O", 0.6854, 0.1159, 0.6536], ["O", 0.5993, 0.4073, 0.7614]]}, "structure_after_r2scan": {"lattice_angstrom": [[9.567, 5.524, 0.0], [-9.567, 5.524, 0.0], [0.0, 0.0, 49.781]], "sites_fractional": [["Ga", 0.9957, 0.4974, 0.5639], ["Ga", 0.1656, 0.8283, 0.5653], ["Ga", 0.0013, 0.0011, 0.5661], ["Ga", 0.1676, 0.3339, 0.5659], ["Ga", 0.3425, 0.6678, 0.5651], ["Ga", 0.3301, 0.1673, 0.5641], ["Ga", 0.5067, 0.5042, 0.5648], ["Ga", 0.672, 0.8387, 0.564], ["Ga", 0.4971, 0.003, 0.5653], ["Ga", 0.663, 0.3319, 0.556], ["Ga", 0.8342, 0.6688, 0.5552], ["Ga", 0.8353, 0.1679, 0.5653], ["N", 0.1684, 0.663, 0.5517], ["N", 0.3297, 0.9989, 0.5514], ["N", 0.1651, 0.1672, 0.551], ["N", 0.3379, 0.4993, 0.5516], ["N", 0.504, 0.8392, 0.5514], ["N", 0.4978, 0.334, 0.55], ["N", 0.6678, 0.6701, 0.5496], ["N", 0.8372, 0.0036, 0.5509], ["N", 0.6665, 0.1665, 0.5507], ["N", 0.8309, 0.4996, 0.5489], ["N", 0.0031, 0.8343, 0.5507], ["N", 0.0009, 0.3345, 0.5513], ["Ga", 0.1679, 0.6666, 0.5125], ["Ga", 0.3331, 0.9999, 0.5123], ["Ga", 0.1659, 0.1672, 0.5123], ["Ga", 0.3328, 0.4994, 0.5125], ["Ga", 0.5001, 0.834, 0.5123], ["Ga", 0.497, 0.3333, 0.5108], ["Ga", 0.6642, 0.6672, 0.5105], ["Ga", 0.8345, 0.0007, 0.5122], ["Ga", 0.6667, 0.1636, 0.5112], ["Ga", 0.8348, 0.4997, 0.5094], ["Ga", 0.0038, 0.8372, 0.5111], ["Ga", 0.0008, 0.3328, 0.5123], ["N", 0.0, 0.5, 0.4986], ["N", 0.1667, 0.8333, 0.4986], ["N", 0.0, 0.0, 0.4986], ["N", 0.1667, 0.3333, 0.4986], ["N", 0.3333, 0.6667, 0.4986], ["N", 0.3333, 0.1667, 0.4986], ["N", 0.5, 0.5, 0.4986], ["N", 0.6667, 0.8333, 0.4986], ["N", 0.5, 0.0, 0.4986], ["N", 0.6667, 0.3333, 0.4986], ["N", 0.8333, 0.6667, 0.4986], ["N", 0.8333, 0.1667, 0.4986], ["Ga", 0.0, 0.5, 0.4593], ["Ga", 0.1667, 0.8333, 0.4593], ["Ga", 0.0, 0.0, 0.4593], ["Ga", 0.1667, 0.3333, 0.4593], ["Ga", 0.3333, 0.6667, 0.4593], ["Ga", 0.3333, 0.1667, 0.4593], ["Ga", 0.5, 0.5, 0.4593], ["Ga", 0.6667, 0.8333, 0.4593], ["Ga", 0.5, 0.0, 0.4593], ["Ga", 0.6667, 0.3333, 0.4593], ["Ga", 0.8333, 0.6667, 0.4593], ["Ga", 0.8333, 0.1667, 0.4593], ["N", 0.1667, 0.6667, 0.4464], ["N", 0.3333, 1.0, 0.4464], ["N", 0.1667, 0.1667, 0.4464], ["N", 0.3333, 0.5, 0.4464], ["N", 0.5, 0.8333, 0.4464], ["N", 0.5, 0.3333, 0.4464], ["N", 0.6667, 0.6667, 0.4464], ["N", 0.8333, 1.0, 0.4464], ["N", 0.6667, 0.1667, 0.4464], ["N", 0.8333, 0.5, 0.4464], ["N", 0.0, 0.8333, 0.4464], ["N", 1.0, 0.3333, 0.4464], ["Ga", 0.1667, 0.6667, 0.4071], ["Ga", 0.3333, 1.0, 0.4071], ["Ga", 0.1667, 0.1667, 0.4071], ["Ga", 0.3333, 0.5, 0.4071], ["Ga", 0.5, 0.8333, 0.4071], ["Ga", 0.5, 0.3333, 0.4071], ["Ga", 0.6667, 0.6667, 0.4071], ["Ga", 0.8333, 1.0, 0.4071], ["Ga", 0.6667, 0.1667, 0.4071], ["Ga", 0.8333, 0.5, 0.4071], ["Ga", 0.0, 0.8333, 0.4071], ["Ga", 1.0, 0.3333, 0.4071], ["N", 0.0, 0.5, 0.3942], ["N", 0.1667, 0.8333, 0.3942], ["N", 0.0, 0.0, 0.3942], ["N", 0.1667, 0.3333, 0.3942], ["N", 0.3333, 0.6667, 0.3942], ["N", 0.3333, 0.1667, 0.3942], ["N", 0.5, 0.5, 0.3942], ["N", 0.6667, 0.8333, 0.3942], ["N", 0.5, 0.0, 0.3942], ["N", 0.6667, 0.3333, 0.3942], ["N", 0.8333, 0.6667, 0.3942], ["N", 0.8333, 0.1667, 0.3942], ["Ga", 0.0, 0.5, 0.3549], ["Ga", 0.1667, 0.8333, 0.3549], ["Ga", 0.0, 0.0, 0.3549], ["Ga", 0.1667, 0.3333, 0.3549], ["Ga", 0.3333, 0.6667, 0.3549], ["Ga", 0.3333, 0.1667, 0.3549], ["Ga", 0.5, 0.5, 0.3549], ["Ga", 0.6667, 0.8333, 0.3549], ["Ga", 0.5, 0.0, 0.3549], ["Ga", 0.6667, 0.3333, 0.3549], ["Ga", 0.8333, 0.6667, 0.3549], ["Ga", 0.8333, 0.1667, 0.3549], ["N", 0.1667, 0.6667, 0.3421], ["N", 0.3333, 1.0, 0.3421], ["N", 0.1667, 0.1667, 0.3421], ["N", 0.3333, 0.5, 0.3421], ["N", 0.5, 0.8333, 0.3421], ["N", 0.5, 0.3333, 0.3421], ["N", 0.6667, 0.6667, 0.3421], ["N", 0.8333, 1.0, 0.3421], ["N", 0.6667, 0.1667, 0.3421], ["N", 0.8333, 0.5, 0.3421], ["N", 0.0, 0.8333, 0.3421], ["N", 1.0, 0.3333, 0.3421], ["H", 0.3333, 1.0, 0.3216], ["H", 0.1667, 0.1667, 0.3216], ["H", 0.3333, 0.5, 0.3216], ["H", 0.5, 0.8333, 0.3216], ["H", 0.6667, 0.6667, 0.3216], ["H", 0.6667, 0.1667, 0.3216], ["H", 0.8333, 0.5, 0.3216], ["H", 0.0, 0.8333, 0.3216], ["H", 1.0, 0.3333, 0.3216], ["Ga", 0.0018, 0.5052, 0.9981], ["Ga", 0.1625, 0.8413, 0.9978], ["Ga", 0.9997, 0.9992, 0.0084], ["Ga", 0.1717, 0.3327, 0.9994], ["Ga", 0.3322, 0.6651, 0.997], ["Ga", 0.3338, 0.1628, 0.0087], ["Ga", 0.5034, 0.5046, 0.9996], ["Ga", 0.6703, 0.8344, 0.9979], ["Ga", 0.5003, 0.999, 0.9993], ["Ga", 0.6645, 0.3273, 0.9976], ["Ga", 0.8309, 0.663, 0.0009], ["Ga", 0.8477, 0.1739, 0.9978], ["N", 0.1685, 0.6746, 0.011], ["N", 0.3336, 0.9968, 0.0142], ["N", 0.1675, 0.1656, 0.0149], ["N", 0.3352, 0.5018, 0.0125], ["N", 0.5011, 0.8314, 0.0115], ["N", 0.5008, 0.333, 0.0127], ["N", 0.6682, 0.669, 0.0133], ["N", 0.8341, 0.0024, 0.0132], ["N", 0.6721, 0.1654, 0.0114], ["N", 0.8303, 0.4942, 0.0124], ["N", 0.9978, 0.8316, 0.0144], ["N", 0.0089, 0.3411, 0.0125], ["Ga", 0.1673, 0.6673, 0.0506], ["Ga", 0.3334, 0.9965, 0.0531], ["Ga", 0.1666, 0.1686, 0.0543], ["Ga", 0.3338, 0.5014, 0.0514], ["Ga", 0.4996, 0.832, 0.0509], ["Ga", 0.5035, 0.3365, 0.0526], ["Ga", 0.667, 0.6678, 0.0519], ["Ga", 0.83, 0.0001, 0.0526], ["Ga", 0.6678, 0.1668, 0.0509], ["Ga", 0.8333, 0.4984, 0.0515], ["Ga", 1.0, 0.8307, 0.0533], ["Ga", 0.0009, 0.3349, 0.0513], ["N", 0.0, 0.5, 0.065], ["N", 0.1667, 0.8333, 0.065], ["N", 0.0, 0.0, 0.065], ["N", 0.1667, 0.3333, 0.065], ["N", 0.3333, 0.6667, 0.065], ["N", 0.3333, 0.1667, 0.065], ["N", 0.5, 0.5, 0.065], ["N", 0.6667, 0.8333, 0.065], ["N", 0.5, 0.0, 0.065], ["N", 0.6667, 0.3333, 0.065], ["N", 0.8333, 0.6667, 0.065], ["N", 0.8333, 0.1667, 0.065], ["Ga", 0.0, 0.5, 0.1043], ["Ga", 0.1667, 0.8333, 0.1043], ["Ga", 0.0, 0.0, 0.1043], ["Ga", 0.1667, 0.3333, 0.1043], ["Ga", 0.3333, 0.6667, 0.1043], ["Ga", 0.3333, 0.1667, 0.1043], ["Ga", 0.5, 0.5, 0.1043], ["Ga", 0.6667, 0.8333, 0.1043], ["Ga", 0.5, 0.0, 0.1043], ["Ga", 0.6667, 0.3333, 0.1043], ["Ga", 0.8333, 0.6667, 0.1043], ["Ga", 0.8333, 0.1667, 0.1043], ["N", 0.1667, 0.6667, 0.1172], ["N", 0.3333, 1.0, 0.1172], ["N", 0.1667, 0.1667, 0.1172], ["N", 0.3333, 0.5, 0.1172], ["N", 0.5, 0.8333, 0.1172], ["N", 0.5, 0.3333, 0.1172], ["N", 0.6667, 0.6667, 0.1172], ["N", 0.8333, 1.0, 0.1172], ["N", 0.6667, 0.1667, 0.1172], ["N", 0.8333, 0.5, 0.1172], ["N", 0.0, 0.8333, 0.1172], ["N", 1.0, 0.3333, 0.1172], ["Ga", 0.1667, 0.6667, 0.1565], ["Ga", 0.3333, 1.0, 0.1565], ["Ga", 0.1667, 0.1667, 0.1565], ["Ga", 0.3333, 0.5, 0.1565], ["Ga", 0.5, 0.8333, 0.1565], ["Ga", 0.5, 0.3333, 0.1565], ["Ga", 0.6667, 0.6667, 0.1565], ["Ga", 0.8333, 1.0, 0.1565], ["Ga", 0.6667, 0.1667, 0.1565], ["Ga", 0.8333, 0.5, 0.1565], ["Ga", 0.0, 0.8333, 0.1565], ["Ga", 1.0, 0.3333, 0.1565], ["N", 0.0, 0.5, 0.1694], ["N", 0.1667, 0.8333, 0.1694], ["N", 0.0, 0.0, 0.1694], ["N", 0.1667, 0.3333, 0.1694], ["N", 0.3333, 0.6667, 0.1694], ["N", 0.3333, 0.1667, 0.1694], ["N", 0.5, 0.5, 0.1694], ["N", 0.6667, 0.8333, 0.1694], ["N", 0.5, 0.0, 0.1694], ["N", 0.6667, 0.3333, 0.1694], ["N", 0.8333, 0.6667, 0.1694], ["N", 0.8333, 0.1667, 0.1694], ["Ga", 0.0, 0.5, 0.2087], ["Ga", 0.1667, 0.8333, 0.2087], ["Ga", 0.0, 0.0, 0.2087], ["Ga", 0.1667, 0.3333, 0.2087], ["Ga", 0.3333, 0.6667, 0.2087], ["Ga", 0.3333, 0.1667, 0.2087], ["Ga", 0.5, 0.5, 0.2087], ["Ga", 0.6667, 0.8333, 0.2087], ["Ga", 0.5, 0.0, 0.2087], ["Ga", 0.6667, 0.3333, 0.2087], ["Ga", 0.8333, 0.6667, 0.2087], ["Ga", 0.8333, 0.1667, 0.2087], ["N", 0.1667, 0.6667, 0.2215], ["N", 0.3333, 1.0, 0.2215], ["N", 0.1667, 0.1667, 0.2215], ["N", 0.3333, 0.5, 0.2215], ["N", 0.5, 0.8333, 0.2215], ["N", 0.5, 0.3333, 0.2215], ["N", 0.6667, 0.6667, 0.2215], ["N", 0.8333, 1.0, 0.2215], ["N", 0.6667, 0.1667, 0.2215], ["N", 0.8333, 0.5, 0.2215], ["N", 0.0, 0.8333, 0.2215], ["N", 1.0, 0.3333, 0.2215], ["H", 0.3333, 1.0, 0.242], ["H", 0.1667, 0.1667, 0.242], ["H", 0.3333, 0.5, 0.242], ["H", 0.5, 0.8333, 0.242], ["H", 0.6667, 0.6667, 0.242], ["H", 0.6667, 0.1667, 0.242], ["H", 0.8333, 0.5, 0.242], ["H", 0.0, 0.8333, 0.242], ["H", 1.0, 0.3333, 0.242], ["O", 0.3573, 0.192, 0.6571], ["O", 0.2458, 0.1915, 0.7456], ["La", 0.9968, 0.098, 0.7536], ["La", 0.4428, 0.1525, 0.7518], ["O", 0.9297, 0.1242, 0.7999], ["La", 0.0941, 0.3791, 0.8069], ["O", 0.7357, 0.6605, 0.9132], ["O", 0.1179, 0.8672, 0.8307], ["O", 0.0547, 0.9201, 0.7178], ["O", 0.5141, 0.1939, 0.7089], ["O", 0.335, 0.4291, 0.8084], ["Sr", 0.4204, 0.6844, 0.6858], ["O", 0.8557, 0.3272, 0.9136], ["O", 0.5588, 0.5125, 0.5999], ["La", 0.5734, 0.9027, 0.6286], ["O", 0.1914, 0.2985, 0.9646], ["O", 0.3641, 0.6714, 0.6014], ["O", 0.0698, 0.2781, 0.8527], ["O", 0.6845, 0.4711, 0.6483], ["O", 0.6876, 0.8284, 0.6001], ["La", 0.6, 0.4265, 0.6918], ["La", 0.7228, 0.6415, 0.8666], ["O", 0.0926, 0.3548, 0.7592], ["La", 0.7318, 0.6495, 0.7583], ["La", 0.1646, 0.7343, 0.8674], ["O", 0.7409, 0.6385, 0.713], ["O", 0.1806, 0.625, 0.8202], ["O", 0.3921, 0.8763, 0.8503], ["La", 0.5657, 0.8794, 0.7521], ["O", 0.9006, 0.57, 0.8632], ["La", 0.5219, 0.6632, 0.9334], ["O", 0.6851, 0.1434, 0.8577], ["O", 0.1568, 0.8086, 0.6017], ["O", 0.1419, 0.5275, 0.8905], ["O", 0.1986, 0.6161, 0.7103], ["La", 0.9828, 0.1376, 0.6305], ["La", 0.6891, 0.1313, 0.6995], ["O", 0.3412, 0.1864, 0.6003], ["O", 0.682, 0.6014, 0.8148], ["Sr", 0.9404, 0.6196, 0.8129], ["La", 0.3631, 0.3627, 0.6286], ["O", 0.8216, 0.1695, 0.6014], ["La", 0.3076, 0.8754, 0.806], ["La", 0.3007, 0.0011, 0.6283], ["O", 0.0025, 0.5125, 0.9612], ["O", 0.6452, 0.7487, 0.6567], ["La", 0.055, 0.3914, 0.6925], ["Sr", 0.875, 0.3847, 0.7546], ["La", 0.3031, 0.8432, 0.9371], ["Sr", 0.0003, 0.0294, 0.8372], ["Sr", 0.9069, 0.865, 0.9412], ["Sr", 0.377, 0.2868, 0.9442], ["La", 0.1911, 0.1416, 0.6906], ["La", 0.7902, 0.3328, 0.6303], ["La", 0.339, 0.4319, 0.748], ["O", 0.8915, 0.1837, 0.9625], ["La", 0.8038, 0.4964, 0.9365], ["O", 0.796, 0.874, 0.8608], ["La", 0.506, 0.3602, 0.8125], ["O", 0.0019, 0.9864, 0.602], ["O", 0.9434, 0.1388, 0.7102], ["O", 0.8687, 0.3703, 0.8074], ["O", 0.948, 0.4969, 0.5989], ["O", 0.5182, 0.5038, 0.9635], ["O", 0.4928, 0.0222, 0.6018], ["O", 0.4001, 0.45, 0.7031], ["O", 0.5076, 0.6539, 0.7663], ["O", 0.4714, 0.1319, 0.8078], ["O", 0.9962, 0.4413, 0.6516], ["La", 0.7061, 0.1313, 0.8075], ["O", 0.6023, 0.8886, 0.7064], ["O", 0.4593, 0.3399, 0.8586], ["O", 0.5423, 0.888, 0.8009], ["O", 0.6689, 0.1335, 0.7578], ["O", 0.6433, 0.3125, 0.9607], ["O", 0.5268, 0.8752, 0.9134], ["O", 0.6959, 0.8442, 0.9615], ["O", 0.8557, 0.6718, 0.9653], ["O", 0.1577, 0.9002, 0.9635], ["Sr", 0.6869, 0.106, 0.9383], ["O", 0.3249, 0.6527, 0.9598], ["La", 0.0926, 0.4, 0.9366], ["La", 0.9067, 0.3572, 0.8694], ["O", 0.259, 0.9254, 0.8978], ["O", 0.1646, 0.2993, 0.6612], ["O", 0.9464, 0.6362, 0.7631], ["O", 0.8413, 0.3642, 0.7071], ["La", 0.7472, 0.6881, 0.6257], ["La", 0.4948, 0.6687, 0.8133], ["La", 0.1664, 0.6203, 0.6238], ["O", 0.3304, 0.4258, 0.915], ["O", 0.503, 0.6502, 0.8623], ["O", 0.3251, 0.8961, 0.7569], ["O", 0.3501, 0.8166, 0.6496], ["La", 0.8275, 0.8731, 0.6969], ["O", 0.7859, 0.8805, 0.7493], ["Sr", 0.4368, 0.1061, 0.8645], ["O", 0.0064, 0.9873, 0.6631], ["La", 0.5969, 0.9004, 0.8701], ["La", 0.1197, 0.7602, 0.7306], ["La", 0.2992, 0.4309, 0.8708], ["O", 0.4736, 0.0009, 0.9635], ["O", 0.168, 0.3333, 0.6026], ["O", 0.7345, 0.1198, 0.6548], ["O", 0.5454, 0.3979, 0.763]]}, "definitions": "The barrier for holes is the channel's valence edge less the insulator's, and that for electrons is the insulator's conduction edge less the channel's. By our own rule, the glass's valence edge passes over one filled level for every 20 anions, which in oxides usually puts it 0.2 to 0.7 eV under the highest, and with nitrogen can put it further. Its conduction edge passes over up to as many empty levels that are spread over fewer than ten atoms.", "run_times": ["r²SCAN and HSE06 on the channel's crystal (4 atoms): 11 s on 16 vCPUs (Intel Xeon).", "melt, quench and vibrations of the glass with PET-MAD, 6 runs (96 atoms): 636 to 1,810 s each on 4 vCPUs (AMD EPYC, Intel Xeon).", "r²SCAN relaxation of the glass in the DFT code, 6 runs (96 atoms): 175 to 1,143 s each on 16 vCPUs (Intel Xeon).", "levels of the glass in the DFT code, once with HSE06 and twice with dielectric-dependent PBE0, 6 runs (96 atoms): 514 to 843 s each on 16 vCPUs (Intel Xeon).", "melt and quench of the insulator on the channel with PET-MAD, 10 runs (273 atoms): 1,053 to 2,240 s each on 16 vCPUs (AMD EPYC).", "r²SCAN relaxation of the stack in the DFT code, 10 runs (363 atoms): 537 to 1,832 s each on 16 vCPUs (AMD EPYC, Intel Xeon)."]}